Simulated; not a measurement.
{"formula": "Ni2In3", "space_group": "P-3m1", "property": "electron–phonon coupling and superconductivity", "method": {"name": "Harmonic phonons and their coupling to the electrons by linear response in r²SCAN, without spin–orbit coupling, and then the isotropic Eliashberg equations, with an assumed μ* of 0.13, the conventional value (arXiv:cond-mat/9604124), which we take at the phonons' root mean square energy", "program": "dft", "known_error": "In our tests on 39 superconductors it gave 0.3 to 5.5 times the measured transition temperature, and typically 1.3 times, on 20 its λ was typically 1.5 times the value inferred from experiment, and a few metals that hardly superconduct, or don't, got transitions of up to 12 K."}, "notes": ["The mesh of phonons stands for a supercell 13 Å wide. The electrons' smearing of 0.4 eV, with which the phonons were calculated, can hide a weak charge-density wave. For the sums over the Fermi surface, the phonons and their coupling were interpolated onto a much denser mesh.", "A transition temperature of zero means that none was found down to 0.1 K."], "caution": "Some of these results are doubtful; see the notes after them.", "structure": {"cell": {"a": 4.384, "c": 5.286}, "sites": [["Ni", "2d", "1/3", "2/3", 0.1414], ["In", "1a", 0, 0, 0], ["In", "2d", "1/3", "2/3", 0.6466]], "relaxed_in": "r²SCAN", "starting_structure": "a measured one from the Crystallography Open Database"}, "values": {"electron_phonon_coupling_lambda": 0.16, "lambda_by_the_element_that_moves": {"Ni": 0.06, "In": 0.1}, "three_lowest_branches_share_of_lambda_percent": 24, "most_strongly_coupled_share_of_the_zone_that_gives_half_of_lambda_percent": 41, "superconducting_temperature_K": 0.0, "superconducting_temperature_at_other_mu_star_K": {"0.10": 0, "0.16": 0}, "superconducting_temperature_anisotropic_K": 0.0, "sommerfeld_coefficient_with_phonon_enhancement_mJ_per_K2_per_mol_of_formula_units": 4.3, "states_of_both_spins_at_fermi_level_per_eV_per_atom": 0.31, "plasma_energy_eV": 5.2, "root_mean_square_fermi_speed_1e6_m_per_s": 0.76, "coupling_weighted_logarithmic_mean_phonon_energy_meV": 15, "coupling_weighted_root_mean_square_phonon_energy_meV": 17, "lambda_times_mean_square_phonon_energy_meV2": 44, "phonon_energy_below_which_half_of_lambda_lies_meV": 16, "highest_phonon_energy_meV": 28}, "ground_state": {"method": "r²SCAN", "program": "dft", "energy_above_hull_meV_per_atom": 0, "magnetic_order": "none"}, "notes_on_the_results": {"notes": ["With an eighth of the points on the mesh for the Fermi surface, λ comes out 1% lower. The full mesh's density of states is within 3% of the converged one. The phonons' own mesh wasn't refined. At q = (0.5, 0, 0) and q = (0.5, 0, 0.5) in the reciprocal axes of the cell that is given, where a distortion would double the primitive cell, the phonons are merely interpolated, so an instability there could be missed."]}, "run_times": {"this_property": ["r²SCAN single point, 2 runs (5 atoms): 2 s (135 k-points) and 13 s (1,152 k-points) on 4 vCPUs.", "r²SCAN relaxation, 2 runs (5 atoms, 4 steps): 14 s (525 k-points) and 26 s (1,152 k-points) on 4 vCPUs (Intel Xeon).", "r²SCAN DFPT electron–phonon coupling with its ground state, Boltzmann resistivity and Eliashberg equations (5 atoms, 486 k-points, 18-point q-mesh, 9,216-point fine k- and q-mesh): 18 min on 60 vCPUs (Intel Xeon).", "Together these used 18 vCPU-hours."]}}